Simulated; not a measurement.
{"series": "Ions by the loss of OH from M(OH)(dmamp), in the gas", "what_changes": "the central atom, M", "about": "These values are gathered from the members' own records, and the series may have further members that aren't given here. A pair of members is compared in the methods that have both. The methods disagree on it if two put it in opposite orders, each by more than any stated margin, and it's otherwise too close to tell if one is within that margin. Signs are counted likewise. A percentage is null where the mean size is within the margin. Agreement between methods doesn't show that they're right.", "quantities": [{"quantity": "the threshold at 0 K of dissociative attachment, with the electron on what is lost, in eV", "methods_and_checks": ["A threshold is the least energy that an electron has to bring for the parts at rest, with no barrier or resonance calculated, and a negative one means that the step gives out energy. Single points in PySCF, in a triple-zeta basis with diffuse functions (quadruple zeta for CCSD(T)), on ωB97X-D3(BJ) structures, with a shared spin–orbit shift and, unless the value is vertical, zero-point energy. A member may never have been made. Each ion has the lowest form that any start reached. Other isomers weren't searched for, and may lie lower. Thresholds of attachment aren't checked against measurements."], "members": [{"member": "e⁻ + Ni(OH)(dmamp) → Ni(dmamp) + OH⁻", "note": "In the reference determinant of B2GP-PLYP-D3(BJ), Ni(dmamp) is a mixture of spins (⟨S²⟩ is 1.64, against 0.75 for a pure doublet), which makes B2GP-PLYP-D3(BJ) less sure. In B2GP-PLYP-D3(BJ), Ni(dmamp) slid away from the electronic state that it started in.", "ωB97M-V": 2.44, "PBE0-D3(BJ)": 2.56, "r²SCAN-D4": 2.72, "B2GP-PLYP-D3(BJ)": 3.09}, {"member": "e⁻ + Ge(OH)(dmamp) → Ge(dmamp) + OH⁻", "ωB97M-V": 2.76, "PBE0-D3(BJ)": 2.69, "r²SCAN-D4": 2.71, "B2GP-PLYP-D3(BJ)": 2.71}, {"member": "e⁻ + Sn(OH)(dmamp) → Sn(dmamp) + OH⁻", "ωB97M-V": 2.5, "PBE0-D3(BJ)": 2.43, "r²SCAN-D4": 2.48, "B2GP-PLYP-D3(BJ)": 2.44}], "agreement": {"margin": 0.05, "all methods": {"on_each_member's_sign": {"agree": 3, "disagree": 0}, "on_each_pair's_order": {"agree": 1, "disagree": 2}}, "PBE0-D3(BJ) against ωB97M-V": {"on_each_member's_sign": {"agree": 3, "disagree": 0}, "on_each_pair's_order": {"agree": 2, "disagree": 1}, "mean_difference": -0.00667, "mean_absolute_difference_as_percent_of_the_mean_size": 3.4, "mean_absolute_difference_in_changes_between_members_as_percent_of_their_mean_size": 59.4}, "r²SCAN-D4 against ωB97M-V": {"on_each_member's_sign": {"agree": 3, "disagree": 0}, "on_each_pair's_order": {"agree": 1, "disagree": 1, "too_close_to_tell": 1}, "mean_difference": 0.07, "mean_absolute_difference_as_percent_of_the_mean_size": 4.5, "mean_absolute_difference_in_changes_between_members_as_percent_of_their_mean_size": 103.1}, "B2GP-PLYP-D3(BJ) against ωB97M-V": {"on_each_member's_sign": {"agree": 3, "disagree": 0}, "on_each_pair's_order": {"agree": 1, "disagree": 2}, "mean_difference": 0.18, "mean_absolute_difference_as_percent_of_the_mean_size": 9.9, "mean_absolute_difference_in_changes_between_members_as_percent_of_their_mean_size": 221.9}}}, {"quantity": "the threshold at 0 K of dissociative ionisation, in eV", "methods_and_checks": ["A threshold is the least energy that an electron has to bring for the parts at rest, with no barrier or resonance calculated, and a negative one means that the step gives out energy. Single points in PySCF, in a triple-zeta basis with diffuse functions (quadruple zeta for CCSD(T)), on ωB97X-D3(BJ) structures, with a shared spin–orbit shift and, unless the value is vertical, zero-point energy. A member may never have been made. Each ion has the lowest form that any start reached. Other isomers weren't searched for, and may lie lower. The check that follows covers only the members that are marked as within it. On 16 measured thresholds of dissociative ionisation (of halomethanes, three hydrides and three carbonyls), ωB97M-V is off by a mean of 0.25 eV (2.1%), which passes the limit of 3% that was set beforehand, as do its trends."], "members": [{"member": "e⁻ + Ni(OH)(dmamp) → Ni(dmamp)⁺ + OH + 2 e⁻", "ωB97M-V": 10.51, "PBE0-D3(BJ)": 10.34, "r²SCAN-D4": 10.43, "B2GP-PLYP-D3(BJ)": 10.56}, {"member": "e⁻ + Ge(OH)(dmamp) → Ge(dmamp)⁺ + OH + 2 e⁻", "ωB97M-V": 9.58, "PBE0-D3(BJ)": 9.46, "r²SCAN-D4": 9.56, "B2GP-PLYP-D3(BJ)": 9.53}, {"member": "e⁻ + Sn(OH)(dmamp) → Sn(dmamp)⁺ + OH + 2 e⁻", "ωB97M-V": 9.53, "PBE0-D3(BJ)": 9.35, "r²SCAN-D4": 9.47, "B2GP-PLYP-D3(BJ)": 9.41}], "agreement": {"margin": 0.05, "all methods": {"on_each_member's_sign": {"agree": 3, "disagree": 0}, "on_each_pair's_order": {"agree": 2, "disagree": 0, "too_close_to_tell": 1}}, "PBE0-D3(BJ) against ωB97M-V": {"on_each_member's_sign": {"agree": 3, "disagree": 0}, "on_each_pair's_order": {"agree": 2, "disagree": 0, "too_close_to_tell": 1}, "mean_difference": -0.157, "mean_absolute_difference_as_percent_of_the_mean_size": 1.6, "mean_absolute_difference_in_changes_between_members_as_percent_of_their_mean_size": 6.1}, "r²SCAN-D4 against ωB97M-V": {"on_each_member's_sign": {"agree": 3, "disagree": 0}, "on_each_pair's_order": {"agree": 2, "disagree": 0, "too_close_to_tell": 1}, "mean_difference": -0.0533, "mean_absolute_difference_as_percent_of_the_mean_size": 0.5, "mean_absolute_difference_in_changes_between_members_as_percent_of_their_mean_size": 6.1}, "B2GP-PLYP-D3(BJ) against ωB97M-V": {"on_each_member's_sign": {"agree": 3, "disagree": 0}, "on_each_pair's_order": {"agree": 2, "disagree": 0, "too_close_to_tell": 1}, "mean_difference": -0.04, "mean_absolute_difference_as_percent_of_the_mean_size": 0.7, "mean_absolute_difference_in_changes_between_members_as_percent_of_their_mean_size": 17.3}}}, {"quantity": "the threshold at 0 K of dissociative attachment, with the electron on what remains, in eV", "methods_and_checks": ["A threshold is the least energy that an electron has to bring for the parts at rest, with no barrier or resonance calculated, and a negative one means that the step gives out energy. Single points in PySCF, in a triple-zeta basis with diffuse functions (quadruple zeta for CCSD(T)), on ωB97X-D3(BJ) structures, with a shared spin–orbit shift and, unless the value is vertical, zero-point energy. A member may never have been made. Each ion has the lowest form that any start reached. Other isomers weren't searched for, and may lie lower. Thresholds of attachment aren't checked against measurements."], "members": [{"member": "e⁻ + Ni(OH)(dmamp) → Ni(dmamp)⁻ + OH", "note": "The methods disagree on the spin of Ni(dmamp)⁻: the singlet is lower in B2GP-PLYP-D3(BJ), by up to 0.69 eV. The relaxed Ni(dmamp)⁻ is taken as the triplet in every method. In B2GP-PLYP-D3(BJ), Ni(dmamp)⁻ slid away from the electronic state that it started in.", "ωB97M-V": 3.89, "PBE0-D3(BJ)": 3.76, "r²SCAN-D4": 3.85, "B2GP-PLYP-D3(BJ)": 4.32}, {"member": "e⁻ + Ge(OH)(dmamp) → Ge(dmamp)⁻ (rearranged) + OH", "note": "Ge(dmamp)⁻ has 1 stretched or broken Ge–N bond (4.86 Å). So this value isn't comparable with an intact ion's.", "ωB97M-V": 4.34, "PBE0-D3(BJ)": 4.09, "r²SCAN-D4": 4.06, "B2GP-PLYP-D3(BJ)": 4.39}, {"member": "e⁻ + Sn(OH)(dmamp) → Sn(dmamp)⁻ (rearranged) + OH", "note": "Sn(dmamp)⁻ has 1 stretched or broken Sn–N bond (5.06 Å). So this value isn't comparable with an intact ion's.", "ωB97M-V": 3.78, "PBE0-D3(BJ)": 3.53, "r²SCAN-D4": 3.54, "B2GP-PLYP-D3(BJ)": 3.84}], "agreement": {"margin": 0.05, "all methods": {"on_each_member's_sign": {"agree": 3, "disagree": 0}, "on_each_pair's_order": {"agree": 3, "disagree": 0}}, "PBE0-D3(BJ) against ωB97M-V": {"on_each_member's_sign": {"agree": 3, "disagree": 0}, "on_each_pair's_order": {"agree": 3, "disagree": 0}, "mean_difference": -0.21, "mean_absolute_difference_as_percent_of_the_mean_size": 5.2, "mean_absolute_difference_in_changes_between_members_as_percent_of_their_mean_size": 21.4}, "r²SCAN-D4 against ωB97M-V": {"on_each_member's_sign": {"agree": 3, "disagree": 0}, "on_each_pair's_order": {"agree": 3, "disagree": 0}, "mean_difference": -0.187, "mean_absolute_difference_as_percent_of_the_mean_size": 4.7, "mean_absolute_difference_in_changes_between_members_as_percent_of_their_mean_size": 42.9}, "B2GP-PLYP-D3(BJ) against ωB97M-V": {"on_each_member's_sign": {"agree": 3, "disagree": 0}, "on_each_pair's_order": {"agree": 3, "disagree": 0}, "mean_difference": 0.18, "mean_absolute_difference_as_percent_of_the_mean_size": 4.5, "mean_absolute_difference_in_changes_between_members_as_percent_of_their_mean_size": 67.9}}}]}